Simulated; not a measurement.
{"formula": "Rh3Pd2Pt3", "space_group": "C2/m", "property": "orbital make-up of the electronic states", "method": {"name": "r²SCAN, with Löwdin's projections of the states", "program": "our DFT code", "known_error": "In our tests on 61 crystals, our DFT code and VASP agreed within 0.05 eV on a centre and 1 point on a share nine times in ten, but another choice of orbitals often changes a share by 10 to 60% of itself, and typically moves a centre by 0.1 eV, or by 0.3 for an early metal's d and 0.7 for a metal's p."}, "notes": ["Our DFT code projects the states on free atoms' orbitals, made orthogonal by Löwdin's method, and our own script averages over energy, so counts and shares are approximate.", "A shell's centre is the mean energy of the middle 80% of its filled states, over all its element's atoms, and its marks are the means around their 10% and 90% points. Its count includes its share of the bonds, so a formally empty shell has one too.", "Energies are from the Fermi level, and states are counted down to −12 eV. A shell may have gaps between its marks, so its centre is a mean and needn't be a level. Weight in a distant band can pull a mark far out, and the centre too.", "Densities of states are of both spins, and are converged to about 5%, except beside narrow peaks and in dips. Those at the Fermi level are averaged over about 0.1 eV, so beside a steep edge they take in its tail.", "The rest of the states lies in shells that aren't named, such as most elements' outer s, or in no orbital, as between the atoms. Most metals' empty p shells aren't projected on, so their neighbours' counts and shares take in part of that weight.", "These states are calculated without spin–orbit coupling, which would split Pt 5d.", "The remaining notes are on the crystal's structure and ground state.", "The magnetic orders were compared without spin–orbit coupling, which is strong on Rh, and can change which is lowest.", "r²SCAN can give a metal moments that are too large, or that the real one lacks, and can choose the wrong order."], "values": {"filled_shells": {"Rh 4d": {"electrons_per_atom": 8.2, "centre_eV": -2.69, "lower_mark_eV": -5.4, "upper_mark_eV": -0.4}, "Pd 4d": {"electrons_per_atom": 9.2, "centre_eV": -3.07, "lower_mark_eV": -5.4, "upper_mark_eV": -0.8}, "Pt 5d": {"electrons_per_atom": 8.9, "centre_eV": -3.55, "lower_mark_eV": -5.8, "upper_mark_eV": -0.8}}, "states_at_the_fermi_level_per_eV_per_atom": 1.51, "mean_states_per_eV_per_atom_in_ranges_from_the_fermi_level": {"−1.5 to 0 eV": 1.38, "−0.3 to 0 eV": 1.57, "0 to 0.3 eV": 1.25, "0 to 1.5 eV": 0.74}, "shares_at_the_fermi_level_percent": {"Rh 4d": 48, "Pt 5d": 30, "Pd 4d": 17, "the rest": 4}, "states_at_the_fermi_level_per_eV_per_atom_of_its_element": {"Rh 4d": 1.95, "Pd 4d": 1.04, "Pt 5d": 1.21}}, "structure": {"cell": {"a": 5.502, "b": 10.997, "c": 4.761, "beta": 125.39}, "sites": [["Rh", "2a", 0, 0, 0], ["Rh", "4h", 0, 0.3784, 0.5], ["Pd", "4g", 0, 0.2491, 0], ["Pt", "2b", 0, 0.5, 0], ["Pt", "4h", 0, 0.1252, 0.5]], "relaxed_in": "r²SCAN", "starting_structure": "a calculated one from the Alexandria database"}, "ground_state": {"method": "r²SCAN", "program": "our DFT code", "energy_above_hull_meV_per_atom": 41, "magnetic_order": "ferromagnetic"}, "notes_on_the_results": {"notes": ["Within 1.5 eV of the Fermi level the density of states, per eV and atom and averaged over about 0.1 eV, is highest (1.58) at −0.15 eV. Within 1.5 eV of the Fermi level it is lowest (0.24) at the upper end of that range.", "The remaining notes are on the crystal's structure and ground state.", "Spin–orbit coupling takes the ground state's largest spin moment from 0.85 to 0.37 μB."]}, "run_times": {"this_property": ["Our DFT code, r²SCAN single point with density of states (8 atoms, 9×9×9 k-mesh, 16×16×16 k-mesh for the density of states, spin-polarised): 2.4 min on 16 vCPUs (AMD EPYC)."]}}